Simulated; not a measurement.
{"formula": "Rb3Sc2Cl9", "space_group": "R-3c", "property": "refractive index and optical absorption", "method": {"name": "r²SCAN+rVV10 by independent particles, moved to HSE06's gap, without excitons, local fields, phonons or spin–orbit coupling", "program": "dft", "known_error": "In our tests on 54 crystals with direct gaps over 1.2 eV, it missed the refractive index measured below the gap by 3% on average, while Abbe numbers were about a quarter too high, and absorption near the edge was often only half the measured."}, "notes": ["The onsets rest on HSE06's gap, which is too narrow in such halides, and leave out excitons, which lower a real edge and so take back part of that error. In our tests on five, that gap lay from 1.5 eV under the measured edge of absorption to 0.3 above it.", "The remaining notes are on the crystal's structure and ground state.", "The gap of a halide in r²SCAN+rVV10 is typically 25 to 35% too narrow, by our tests."], "structure": {"cell": {"a": 12.278, "c": 17.531}, "sites": [["Rb", "18e", 0.3388, 0, 0.25], ["Sc", "12c", 0, 0, 0.1509], ["Cl", "18e", 0.8431, 0, 0.25], ["Cl", "36f", 0.005, 0.1746, 0.4131]], "relaxed_in": "r²SCAN+rVV10", "starting_structure": "a calculated one from the Materials Cloud three-dimensional crystals database, as copied in the data set Massive Atomic Diversity"}, "values": {"refractive_index_at_long_wavelengths": 1.74, "electronic_permittivity": 3.02, "refractive_index_at_589_nm": 1.77, "refractive_index_at_589_nm_by_polarisation": {"across c": 1.78, "along c": 1.75}, "birefringence_at_long_wavelengths": 0.021, "birefringence_at_589_nm": 0.023, "abbe_number": 35, "onset_of_direct_absorption_at_1_per_μm_eV": 5.52, "onset_above_band_gap_eV": 0.21, "onset_of_direct_absorption_at_10_per_μm_eV": 5.57, "direct_absorption_at_589_nm_per_μm": 0, "efficiency_of_an_ideal_solar_cell_0.5_μm_thick_by_direct_absorption_percent": 0.0}, "ground_state": {"method": "r²SCAN+rVV10", "program": "dft", "energy_above_hull_meV_per_atom": 0, "magnetic_order": "none"}, "notes_on_the_results": {"notes": ["Every transition is moved up by 1.08 eV, which makes the least direct gap 5.31 eV, as in HSE06. That is also its band gap.", "The transition across r²SCAN+rVV10's least direct gap, at Γ, is forbidden or nearly so: its Kane energy 2|p|²/m is under 0.01 eV. The first transition at that point whose mean Kane energy is 1 eV or more lies 0.47 eV higher.", "The polarisations' onsets lie close together: their spread, from where one reaches 1 per μm to where all do, is 0.02 eV.", "Up to 12 eV, the mean ε₂, smoothed, has 5 peaks, of which the lowest in energy and the most prominent are 3.5 at 5.9 eV, 3.2 at 7.4 eV, 2.5 at 9.4 eV and 3.1 at 11.6 eV."]}, "run_times": {"this_property": ["HSE06 single point with band energies (28 atoms, 2×2×2 k-mesh, bands at 2 k-points): 34 s on 16 vCPUs (AMD EPYC).", "r²SCAN+rVV10 single point with independent-particle optics, 2 runs (28 atoms, 3×3×3 k-mesh): 28 s (1 k-point for the optics, 87 empty bands) and 6.3 min (156 empty bands) on 16 vCPUs (AMD EPYC).", "Together these used 2.0 vCPU-hours."]}}